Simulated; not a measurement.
{"formula": "Mn2PtI8", "space_group": "C2/m", "property": "magnetic ground state among collinear orders", "method": {"name": "r²SCAN+U+rVV10 (U = 1.7 eV on Mn)", "program": "dft", "known_error": "On oxides and halides with a U in our tests, it told rightly whether a magnet has a net moment or is an antiferromagnet in 158 of 184, missed measured ordered moments by 0.3 μB on average, and gave an order to 10 of 11 that really have none. Its competing phases and elements may have used any of our builds. Put on one zero, their energies agreed within 0.13 meV per atom in nine of ten, but about one magnetic run in fifty ended in another state."}, "notes": ["The moments are spins alone, and a site's is that within a sphere whose radius is about 0.4 of its atom's shortest bond.", "The values with spin–orbit coupling rest on a further run, with no atom moved and the spins started along c. All the others leave it out.", "In our tests on five chlorides and bromides, the gap in r²SCAN with a U was up to 1.5 eV too narrow.", "With spin–orbit coupling a gap in r²SCAN+U+rVV10 is usually too narrow, so it needn't be nearer the real one than the gap without."], "caution": "Some of these results are doubtful; see the notes after them.", "structure": {"cell": {"a": 14.56, "b": 8.005, "c": 7.1, "beta": 92.24}, "sites": [["Mn", "4i", 0.1554, 0, 0.4563], ["Pt", "2a", 0, 0, 0], ["I", "4i", 0.1656, 0, 0.8419], ["I", "4i", 0.3328, 0, 0.3851], ["I", "8j", 0.0642, 0.2395, 0.2399]], "relaxed_in": "r²SCAN+U+rVV10 (U = 1.7 eV on Mn)", "starting_structure": "a calculated one from the Alexandria database"}, "values": {"magnetic_order": "antiferromagnetic", "kind_of_order_is_decided_in_this_method": true, "net_moment_μB_per_formula_unit": 0.0, "site_moments_μB": {"Mn": [4.48, -4.48]}, "with_spin_orbit": {"sizes_of_spin_moments_μB": {"Mn": 4.48}}, "without_it_on_the_same_k_points": {"sizes_of_spin_moments_μB": {"Mn": 4.48}}, "list_of_orders": [{"order": "the ground state's order (spins opposed in all of the Mn–Mn pairs at 4.59 Å, half at 4.88 Å and none at 7.10 Å)", "energy_meV_per_magnetic_atom": -3.4}, {"order": "spins opposed in all of the Mn–Mn pairs at 4.59 Å, none at 4.88 Å and none at 7.10 Å", "energy_meV_per_magnetic_atom": -3.3}, {"order": "spins opposed in all of the Mn–Mn pairs at 4.59 Å, all at 4.88 Å and none at 7.10 Å", "energy_meV_per_magnetic_atom": -3.2}, {"order": "spins opposed in none of the Mn–Mn pairs at 4.59 Å, half at 4.88 Å and all at 7.10 Å", "energy_meV_per_magnetic_atom": -3.2}, {"order": "parallel spins", "energy_meV_per_magnetic_atom": 0}]}, "ground_state": {"method": "r²SCAN+U+rVV10", "program": "dft", "energy_above_hull_meV_per_atom": 66}, "notes_on_the_results": {"notes": ["By their coarse meshes of k-points, the list's energies can be several meV off.", "Spins are opposed in all of the Mn–Mn pairs at 4.59 Å and in half at 4.88 Å. The spins form (110) layers 2.2 to 4.8 Å apart, two up and two down.", "This is the lowest state found from 17 collinear starts. The list's distances and energies, per Mn, are from rougher runs with fewer k-points, on the structure relaxed from parallel spins. With the full k-points, and relaxed only where that promised a gain, this state lies 3.4 meV per Mn below parallel spins. Relaxing this order promised next to no gain, so its structure is the one to which the parallel start relaxed. The list leaves out further states, from −3.1 up.", "The ground state's band edges weren't searched for again with spin–orbit coupling, so its gap with that may be too wide."]}}